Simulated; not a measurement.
{"series": "Knocking F, kicked with any ligands of its own, off a rearranged form of amorphous SiO₂ with free OH, along the normal, after a modification (added HF)", "what_changes": "the coverage, and with it the site", "about": "These values are gathered from the members' own records, and the series may have further members that aren't given here. A pair of members is compared in the methods that have both. The methods disagree on it if two put it in opposite orders, each by more than any stated margin, and it's otherwise too close to tell if one is within that margin. Signs are counted likewise. A percentage is null where the mean size is within the margin. Agreement between methods doesn't show that they're right.", "quantities": [{"quantity": "the least kick that takes it off, in eV", "methods_and_checks": ["Molecular dynamics in r²SCAN in VASP, on few k-points, with each threshold found to within 3%. Where surfaces are compared, each has one site, chosen for its few bonds to the host, and beside a foreign atom if any is. It needn't be the easiest site. A group's atoms all get the same velocity, and the threshold for a recoil of just one of them could be quite different. A sample was searched again in other functionals. Three thresholds in r²SCAN were checked against electron-beam damage. A threshold's largest part is the energy to free an atom, which was checked by 24 elements' cohesive energies, without zero-point or spin–orbit terms. In r²SCAN those are a mean of 0.36 eV (6%) off, and the differences between elements 0.51 eV (25%), of which 94% have the right sign. The three thresholds meet the marks that were set beforehand, and those differences miss theirs, of 20%. Neither check has a surface of this sort, so it's unchecked."], "members": [{"member": "1 in the cell, or 0.7 per nm²: F from atom 96, with 1 bond to Si", "r²SCAN": 8.28}, {"member": "8 in the cell, or 5.5 per nm²: HF from atom 101, with 0 bonds to the rest", "note": "Its own record lists doubts.", "r²SCAN": 1.09}]}, {"quantity": "the frozen removal energy, in eV", "methods_and_checks": ["In VASP, on few k-points. The energy to take the kicked atoms far away with every atom frozen, theirs and the slab's, as single points on the r²SCAN structure. The slab and the free atoms are each neutral, and each the lowest that a few starting spins led to. The other methods start from r²SCAN's electronic states, and only rVV10 has long-range dispersion. Nothing relaxes, so it's more than a desorption energy. It can't be measured."], "members": [{"member": "1 in the cell, or 0.7 per nm²: F from atom 96, with 1 bond to Si", "r²SCAN": 7.07, "r²SCAN+rVV10": 7.1, "PBEsol": 7.39, "RPBE": 6.75, "HSE06": 6.95}, {"member": "8 in the cell, or 5.5 per nm²: HF from atom 101, with 0 bonds to the rest", "note": "Its own record lists doubts.", "r²SCAN": 0.75, "r²SCAN+rVV10": 0.87, "PBEsol": 0.69, "RPBE": 0.21, "HSE06": 0.56}], "agreement": {"margin": 0.1, "all methods": {"on_each_member's_sign": {"agree": 2, "disagree": 0}, "on_each_pair's_order": {"agree": 1, "disagree": 0}}, "r²SCAN+rVV10 against r²SCAN": {"on_each_member's_sign": {"agree": 2, "disagree": 0}, "on_each_pair's_order": {"agree": 1, "disagree": 0}, "mean_difference": 0.075, "mean_absolute_difference_as_percent_of_the_mean_size": 1.9, "mean_absolute_difference_in_changes_between_members_as_percent_of_their_mean_size": 1.4}, "PBEsol against r²SCAN": {"on_each_member's_sign": {"agree": 2, "disagree": 0}, "on_each_pair's_order": {"agree": 1, "disagree": 0}, "mean_difference": 0.13, "mean_absolute_difference_as_percent_of_the_mean_size": 4.9, "mean_absolute_difference_in_changes_between_members_as_percent_of_their_mean_size": 6.0}, "RPBE against r²SCAN": {"on_each_member's_sign": {"agree": 2, "disagree": 0}, "on_each_pair's_order": {"agree": 1, "disagree": 0}, "mean_difference": -0.43, "mean_absolute_difference_as_percent_of_the_mean_size": 11.0, "mean_absolute_difference_in_changes_between_members_as_percent_of_their_mean_size": 3.5}, "HSE06 against r²SCAN": {"on_each_member's_sign": {"agree": 2, "disagree": 0}, "on_each_pair's_order": {"agree": 1, "disagree": 0}, "mean_difference": -0.155, "mean_absolute_difference_as_percent_of_the_mean_size": 4.0, "mean_absolute_difference_in_changes_between_members_as_percent_of_their_mean_size": 1.1}}}]}